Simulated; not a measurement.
{"formula": "V2Co3B2", "space_group": "Cmmm", "property": "relaxed structure and formation energy", "method": {"name": "r²SCAN", "program": "dft", "known_error": "On magnetic metals in our tests, it missed measured formation enthalpies by 0.08 eV per atom and volumes by 2% on average. Its competing phases and elements may have used any of our builds. Put on one zero, their energies agreed within 0.13 meV per atom in nine of ten, but about one magnetic run in fifty ended in another state."}, "notes": ["A learned potential took the relaxation's first steps, and DFT finished it. No distortion of lower symmetry was looked for, except any that an order of spins or orbitals brings, so the crystal may be unstable against one.", "The hull is built from a list of measured and predicted phases of these elements, in the same method. Most of those were relaxed by a learned potential and then loosely by DFT, which in a few left the potential's cell as it was.", "In our tests the cohesive energies of 22 transition metals missed by 0.4 eV per atom on average, and a compound carries its elements' errors in proportion.", "The states at the Fermi level are averaged over about 0.1 eV.", "A label such as Co1 counts that element's sites, in the structure's order.", "The formation energy is relative to bcc V, ferromagnetic fcc Co (lower in r²SCAN than its usual form) and α-rhombohedral B.", "Our list of phases has no other structure of this formula, so none was compared.", "r²SCAN puts the magnetic metals Cr, Fe and Co too low in energy beside many of their compounds, so one that has been made can seem unstable, most of all where that element is among its competing phases. In our tests, the formation energies of CoSb, Co₂P, Zr₂Co, HfCo₂, FeGe, FeSi and Cr₃Si lay about 0.1 to 0.2 eV per atom above measured ones, but those of Pt's alloys with Cr or Fe (CrPt₃, FePt, FePt₃ and Fe₃Pt) lay about as far below.", "r²SCAN can give a metal moments that are too large, or that the real one lacks, and can choose the wrong order."], "values": {"formation_energy_eV_per_atom": -0.438, "energy_above_hull_meV_per_atom": 86, "cohesive_energy_eV_per_atom": 5.57, "band_gap_eV": 0.0, "states_at_fermi_level_per_eV_per_atom": 0.55, "unenhanced_sommerfeld_coefficient_mJ_per_K2_per_mol_of_atoms": 1.3, "density_g_per_cm3": 7.28, "volume_Å3_per_atom": 9.78, "magnetic_order": "ferromagnetic", "kind_of_order_is_decided_in_this_method": true, "net_moment_μB_per_formula_unit": 4.64, "dimensions_of_bonding": 3, "is_polar": false, "nearest_neighbours_Å": {"B–B": 1.74, "Co–B": 2.17, "V–B": 2.22, "Co–Co": 2.44}, "neighbours": {"V": "6 B (4 at 2.22 and 2 at 2.24 Å), 5 Co (4 at 2.56 and 1 at 2.68 Å) and 6 V (2 at 2.78, 2 at 2.93 and 2 at 3.02 Å)", "Co1": "8 Co at 2.44 Å and 2 V at 2.68 Å", "Co2": "1 B at 2.17 Å, 5 Co (4 at 2.44 and 1 at 2.45 Å) and 4 V at 2.56 Å", "B": "2 B at 1.74 Å (115° apart), 1 Co at 2.17 Å and 6 V (4 at 2.22 and 2 at 2.24 Å)"}, "lowest_mixture_of_other_formulas": [{"formula": "VB", "space_group": "Cmcm", "share_of_atoms": 0.571, "formation_energy_eV_per_atom": -0.917, "structure_is_from": "the Materials Project"}, {"formula": "Co", "share_of_atoms": 0.429}], "energy_above_that_mixture_meV_per_atom": 86}, "structure": {"cell": {"a": 2.931, "b": 15.468, "c": 3.022}, "sites": [["V", "4i", 0, 0.1736, 0], ["Co", "2a", 0, 0, 0], ["Co", "4j", 0, 0.4208, 0.5], ["B", "4j", 0, 0.2804, 0.5]], "relaxed_in": "r²SCAN", "before_relaxation": {"source": "a calculated one from the Alexandria database", "space_group": "Cmmm", "cell": {"a": 2.929, "b": 15.421, "c": 3.06}, "sites": [["V", "4i", 0, 0.173, 0], ["Co", "2a", 0, 0, 0], ["Co", "4j", 0, 0.4213, 0.5], ["B", "4j", 0, 0.2807, 0.5]]}}, "run_times": {"relaxation_and_ground_state": ["The learned potential PET-OMat, first guess at the structure, which DFT may not use (7 atoms): 9 s on 4 vCPUs (Intel Xeon).", "r²SCAN single point, 10 runs: from 6 s (7 atoms, 480 k-points, light settings) to 1.7 min (14 atoms, 240 k-points, spin-polarised, light settings) on 4 vCPUs, summing to 5.2 min.", "r²SCAN single point, 10 runs (spin-polarised): from 8 s (14 atoms, 240 k-points, light settings) to 23 s (28 atoms, 144 k-points, light settings) on 16 vCPUs, summing to 2.1 min.", "r²SCAN relaxation, 5 runs (spin-polarised): from 10 s (7 atoms, 560 k-points, 6 steps) to 47 s (28 atoms, 144 k-points, 5 steps) on 16 vCPUs, summing to 1.8 min.", "r²SCAN single point with band energies (7 atoms, 1,280 k-points, bands at 529 k-points, spin-polarised): 30 s on 16 vCPUs (Intel Xeon).", "Together these used 91 vCPU-minutes."]}}